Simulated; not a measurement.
{"formula": "Mg2Pb", "space_group": "Fm-3m", "property": "the elastic constants, and the bulk, shear and Young's moduli", "method": {"name": "small strains, starting from the crystal as relaxed in optB88-vdW", "program": "VASP 6.6.1", "run_in": "optB88-vdW", "as_run": ["VASP strained the relaxed crystal, in optB88-vdW."], "in_general": "The cell is strained slightly along each independent direction, its atoms are relaxed, and the elastic constants are read from the stresses, in the ground state's own method and magnetic order. The moduli are Hill's means for a dense polycrystal at 0 K. They say how a perfect crystal gives at first, and nothing of when it yields or breaks. Our DFT code, VASP or ABINIT gives the forces and stresses, and our own scripts fit the constants to them. Outside our DFT code they also relax the atoms, and they correct VASP's stress for its cutoff."}, "notes": ["VASP strained the relaxed crystal, in optB88-vdW."], "structure": {"cell": {"a": 6.882}, "sites": [["Mg", "8c", 0.25, 0.25, 0.25], ["Pb", "4a", 0, 0, 0]], "relaxed_in": "optB88-vdW", "starting_structure": "a measured one from the Crystallography Open Database"}, "values": {"bulk_modulus_in_GPa": 36, "shear_modulus_in_GPa": 25, "Young's_modulus_in_GPa": 61}, "notes_on_the_results": {"notes": ["Elastic constants in GPa (atoms relaxed under strains of about 2%): C₁₁ = 63.2, C₁₂ = 22.5, C₄₄ = 28.3.", "A polycrystal, by Hill's mean: bulk modulus 36.1 GPa, shear modulus 24.8 GPa, Young's modulus 60.5 GPa, Poisson's ratio 0.22."]}, "run_times": {"this_calculation": ["The learned potential PET-OMat, finite-difference Hessian to precondition DFT's relaxation, 2 runs (3 atoms): 7 to 8 s each on 4 vCPUs (AMD EPYC).", "VASP, optB88-vdW relaxation in a fixed cell for the elastic constants, 2 runs (3 atoms, 15×15×15 k-mesh, 3 steps): 4.3 to 4.5 min each on 16 vCPUs (AMD EPYC).", "Together these used 2.4 vCPU-hours."]}}